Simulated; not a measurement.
{"formula": "C12H15ClN4O3", "space_group": "P-1", "property": "spin–orbit splittings at the band edges", "method": {"name": "r²SCAN with spin–orbit coupling", "program": "dft", "known_error": "In our tests on 11 semiconductors with no atom heavier than tellurium, r²SCAN's split-off energies were typically 5% under the measured ones (in Carrier and Wei, arXiv:cond-mat/0403409), while its gaps are usually too narrow, and its spin splittings have had only one test against measurement (Sakano et al., arXiv:1205.3005)."}, "notes": ["The bands, and so the gap, were made self-consistent with spin–orbit coupling, with no atom moved.", "The crystal has an inversion, which with time reversal keeps every level twofold, so no band's spins are split.", "Coordinates of k are in the reciprocal axes of the conventional cell."], "caution": "The crystal's structure or ground state is in some doubt; see the notes after the results.", "values": {"r²SCAN_gap_without_the_coupling_eV": 1.99, "r²SCAN_gap_with_the_coupling_eV": 1.99, "valence_top_at": "zone-boundary point k = (0, 0.5, 0)", "conduction_bottom_at": "zone-boundary point k = (0, 0, 0.5)", "valence_spin_splitting_meV": 0, "valence_spin_splitting_coefficient_α_eV_Å": 0, "conduction_spin_splitting_meV": 0, "conduction_spin_splitting_coefficient_α_eV_Å": 0}, "structure": {"cell": {"a": 6.461, "b": 8.145, "c": 12.854, "alpha": 93.67, "beta": 91.39, "gamma": 106}, "sites": [["C", "2i", 0.0753, 0.2395, 0.0417], ["C", "2i", 0.1736, 0.3031, 0.745], ["C", "2i", 0.1796, 0.2956, 0.6372], ["C", "2i", 0.2143, 0.4607, 0.8038], ["C", "2i", 0.2298, 0.4513, 0.5877], ["C", "2i", 0.26, 0.6126, 0.7561], ["C", "2i", 0.2691, 0.6105, 0.6468], ["C", "2i", 0.2788, 0.5906, 0.4289], ["C", "2i", 0.2841, 0.5692, 0.3171], ["C", "2i", 0.3167, 0.7514, 0.4851], ["C", "2i", 0.3127, 0.7605, 0.5916], ["C", "2i", 0.4006, 0.8157, 0.1016], ["H", "2i", 0.0539, 0.0521, 0.6111], ["H", "2i", 0.0561, 0.7008, 0.956], ["H", "2i", 0.0581, 0.1525, 0.1044], ["H", "2i", 0.0645, 0.1665, 0.9662], ["H", "2i", 0.1356, 0.1836, 0.7827], ["H", "2i", 0.2058, 0.33, 0.4389], ["H", "2i", 0.2115, 0.4624, 0.8882], ["H", "2i", 0.2537, 0.4398, 0.2802], ["H", "2i", 0.2876, 0.7343, 0.8009], ["H", "2i", 0.3169, 0.5576, 0.1259], ["H", "2i", 0.3457, 0.8643, 0.4416], ["H", "2i", 0.3408, 0.8833, 0.6355], ["H", "2i", 0.3914, 0.3262, 0.0325], ["H", "2i", 0.3482, 0.9927, 0.2121], ["H", "2i", 0.4565, 0.0668, 0.0934], ["O", "2i", 0.143, 0.1515, 0.5751], ["O", "2i", 0.2726, 0.3722, 0.0545], ["O", "2i", 0.4403, 0.7842, 0.0089], ["N", "2i", 0.2367, 0.4482, 0.4814], ["N", "2i", 0.3286, 0.7049, 0.2655], ["N", "2i", 0.3388, 0.6793, 0.163], ["N", "2i", 0.415, 0.972, 0.1433], ["Cl", "2i", 0.1486, 0.1258, 0.3164]], "relaxed_in": "r²SCAN+rVV10", "starting_structure": "a measured one from the Crystallography Open Database"}, "ground_state": {"method": "r²SCAN+rVV10", "program": "dft", "energy_above_hull_meV_per_atom": 206, "magnetic_order": "none"}, "notes_on_the_results": {"notes": ["Without the coupling, neither edge is a threefold level that lies clear of the other bands, so no split-off energy is given.", "The remaining notes are on the crystal's structure and ground state.", "In our tests on crystals of molecules, so narrow a gap in r²SCAN+rVV10 was typically 25 to 40% narrower than HSE06's, which may itself be too narrow."]}, "run_times": {"this_property": ["r²SCAN single point, 2 runs (70 atoms): 12 s (18 k-points) and 43 s (72 k-points) on 16 vCPUs (Intel Xeon).", "r²SCAN single point with band energies, 2 runs (70 atoms, 18 k-points): 15 s (bands at 46 k-points) and 64 s (bands at 88 k-points) on 16 vCPUs.", "r²SCAN+SOC single point with band energies (70 atoms, 18 k-points, with a search for the band edges over many further k-points): 20 s on 16 vCPUs (AMD EPYC).", "Together these used 41 vCPU-minutes."]}}